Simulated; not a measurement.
{"formula": "CdCr2Se4", "space_group": "Fd-3m", "property": "electronic permittivity and Born charges", "method": {"name": "HSE06 perturbation theory, with the ions held, on the structure from r²SCAN, in its magnetic order", "program": "dft", "known_error": "In our tests of HSE06 on 15 magnetic insulators, beside four in which it gave no value or didn't finish, the electronic permittivity was typically 6% from the measured one, and no crystal's mean error was much over 10%, except in two compounds of Eu, whose values were 20 and 51% too high."}, "notes": ["The indices and the reflectance, at normal incidence, hold well below the gap and above the vibrations, and the polarisability is by Clausius and Mossotti's relation.", "Tensors have x along a and y in the plane of a and b, and a Born tensor is that of the atom at its site's listed position, with a row for each direction of the field.", "The structure's stability wasn't tested in HSE06.", "The remaining notes are on the crystal's structure and ground state.", "r²SCAN can choose the wrong magnetic order, or give one to a crystal that really has none."], "caution": "Some of these results are doubtful; see the notes after them.", "structure": {"origin_choice": 2, "cell": {"a": 10.81}, "sites": [["Cd", "8a", 0.125, 0.125, 0.125], ["Cr", "16d", 0.5, 0.5, 0.5], ["Se", "32e", 0.2646, 0.2646, 0.2646]], "relaxed_in": "r²SCAN", "starting_structure": "a measured one from the Crystallography Open Database"}, "values": {"electronic_permittivity": 8.77, "refractive_index": 2.96, "principal_refractive_indices": [2.961, 2.961, 2.961], "birefringence": 0.0, "reflectance_below_the_gap": 0.245, "electronic_polarisability_Å3_per_formula_unit": 27.2, "electronic_permittivity_tensor": [[8.77, 0, 0], [0, 8.77, 0], [0, 0, 8.77]], "born_charges_e": [{"site": "Cd", "mean": 2.32}, {"site": "Cr", "mean": 1.98, "tensor": [[1.98, 0.79, 0.79], [0.79, 1.98, 0.79], [0.79, 0.79, 1.98]]}, {"site": "Se", "mean": -1.57}]}, "measured": ["Measured: electronic permittivity 11 (spinel, 295 K).", "Measured: electronic permittivity 11.3 (spinel, 80 K).", "Measured: electronic permittivity 9 (spinel, 300 K).", "Measured: refractive index 3.02 (spinel, 298 K)."], "ground_state": {"method": "r²SCAN", "program": "dft", "energy_above_hull_meV_per_atom": 0, "magnetic_order": "ferromagnetic"}, "notes_on_the_results": {"notes": ["The DFT code puts the error of ε∞ from its k-points at 0.13, or 1.5% of its mean, which is within the 5% that we allow.", "Where the gap without exact exchange is narrow or closed, as it is here, HSE06's electronic permittivity can be far off.", "The remaining notes are on the crystal's structure and ground state.", "Without a U, the gap in r²SCAN of a compound with moments on an open d shell can be several times too narrow."]}, "run_times": {"this_property": ["HSE06 single point (14 atoms, 3×3×3 k-mesh, spin-polarised): 26 s on 16 vCPUs (AMD EPYC).", "HSE06 DFPT permittivity and Born charges with their ground state (14 atoms, 3×3×3 k-mesh, 6×6×6 k-mesh for the field's response in a reduced basis, 2×2×2 k-mesh for the exact exchange in that response, spin-polarised): 19 min on 32 vCPUs (AMD EPYC).", "Together these used 10 vCPU-hours."]}}